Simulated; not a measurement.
{"film": "amorphous In–Ga–Zn oxide (In:Ga:Zn = 3:1:1)", "defect": "one added O", "series": "Added O atoms in amorphous In–Ga–Zn oxide (In:Ga:Zn = 3:1:1), from site to site", "method": "Plane-wave PAW DFT in our DFT code, at the one k-point (¼, ¼, ¼) and at the film's own fixed lattice. r²SCAN found the structures, with the middle of a smooth cutoff at 330 eV in the searches and then at 540 eV. HSE06, DD-PBE0 and HISS are single points at those structures, at 510 eV. DD-PBE0 has 1/ε∞ = 0.26 of exact exchange, by the film's calculated ε∞, and HISS is a double range-separated hybrid. An even number of electrons was relaxed without spin, and then tested for a lower magnetic state in r²SCAN, but in the hybrids only at a peroxide's saddles with a narrow gap. \"HSE06, relaxed\" is no single point, but has each structure converged again in HSE06. At each charge DFT relaxed starting structures about the site. Where a first round of those gave a form of the wanted sort, with an even number of electrons, a learned potential proposed more. The lowest form of that sort was taken, which needn't be the lowest in the cell. Where hops were searched, it then settled, step by step, into any lower minimum that it reaches with its charge kept, either over less than 0.2 eV or, if that minimum is no hop away, by a way no higher than its lowest hop. The film wasn't annealed about it. At −2 the added O is an oxide ion like the rest, and is taken to be the one that is left over when all O are matched to the perfect film's sites by the least movement. At 0 two O are bonded, as a peroxide. The first starts lay within about 3.5 Å of the chosen O, and were followed wherever they relaxed to. The charge −1, which has one hole within 4.2 Å of the added O, was searched from their forms. A single hole counts as trapped if two atoms have at least 0.45 of its spin in r²SCAN, by Hirshfeld's moments. r²SCAN tends to spread a hole, and to distort the film too little about it. It may find none where a hybrid would, and the hybrids' single points may bind one too weakly. That, or a missed form, would make the correlation energy U too low. So a hole was also relaxed in HSE06 directly, with the metals pushed back from one O near the defect, and the spin set there. It began from r²SCAN's lowest minimum, or from the form with no hole, and r²SCAN's starts may include its result. In \"HSE06, relaxed\", levels and comparisons between sites take the lower of the two forms, unless that hole went over 4.2 Å away. Where it's over 0.1 eV the lower, those comparisons leave out the other methods' values that involve this charge, as a film's means always do. They leave out those values in every method where HSE06's hole didn't stay at the defect, and r²SCAN's lies over 0.2 eV above one that spread or went elsewhere. A formation energy has the Fermi level at the same method's conduction edge, counts O from ½O₂ at rest, and has Kumagai and Oba's correction for a charge's images. A level (q/q′) is the Fermi level at which those charges' lowest forms tie. Unless they say otherwise, levels are counted from the same method's conduction edge in the perfect cell, with its atoms at rest, so a positive one is in the band. The valence edge is that cell's highest filled level, and a level under it means that the holes would rather be in the band. Two charges' forms may lie at different places, and what is calculated from both then includes the energy of that move. The edges are from a 2×2×2 mesh through Γ. Electrons that spread over more than a quarter of the atoms are the band's, and give no value. Atoms' charges and spins, lengths and harmonic wavenumbers are r²SCAN's, the last with all but the defect's own atoms held. A free energy adds the ideal gases, those atoms' modes and an O₂'s spin states, less the chosen O's three modes for each O of the film that those atoms include or replace, and no other change in the film's vibrations or edges. To see whether the glass itself had relaxed, each of r²SCAN's forms was undone and relaxed, which can miss a gain. A form one hop away wasn't, and may include one. It's the end of a hop that was recorded, and others may end lower. In, Ga and Zn count as bonded to O, F or N within 2.65, 2.35 and 2.5 Å, and to Cl within 0.35 more. Two anions are bonded within 2.1 Å, or 2.3 with Cl. A metal's count of O leaves out an added O₂. Its bond to O is broken or made if it passes that length by 0.15 Å on both sides. Coordinates are in Å from the middle of the defect's anions, or from the O that has most of a lone hole, as are a form's distances to the chosen site and to other forms. The film's change leaves out any atom that is added or taken out, with its bonds.", "film's_making": "The film is modelled by 8 cubic, periodic and stoichiometric cells of 168 atoms, with no surface and no hydrogen of their own. A learned potential cooled each from a melt, at 10 K/ps from 1,900 to 700 K, at no pressure. r²SCAN relaxed the cells to zero pressure, though a cube keeps a shear stress of about 1 GPa, and aged them: it put a vacancy (neutral, and +2) or a proton at each O, or a hydride beside each metal atom, relaxed, undid that and relaxed again, and kept any form that was over 0.04 eV lower with no O–O or metal–metal bond. A wider search can still find lower ones. A sputtered or ALD film isn't made so, and its structure may differ.", "known_errors": "At 30 sites of ten such defects in three compositions, r²SCAN's search was repeated with up to twice the starts and other random shakes. Of their 55 forms, 51 kept their energy within 0.05 eV. The other four differed by 0.3 to 0.5 eV (20 to 35% of r²SCAN's mean gap), two each way, so a search can miss a lower form. In cells four times as large, relaxed again in r²SCAN at the lower cutoff and with no new search, 55 formation energies moved by 0.13 eV, and 39 levels by 0.12 (root mean squares; both about 9% of that gap). Those of charged added O, of two holes and of two trapped electrons moved by up to 0.5. At the same structures, 16 r²SCAN levels differed in VASP by 0.04 eV, and 47 formation energies by 0.08 (root mean squares; 3 and 6% of that gap). From each method's conduction edge, 27 two-electron levels of added O, and of N, F or Cl in an O's place, lay on average 0.60 eV higher in r²SCAN than in the RPA with G₀W₀'s edge, and 0.42 higher in HSE06 (20 and 14% of G₀W₀'s gap). DD-PBE0's and HISS's differed from the RPA's by 2 and 4% of it (root mean squares).", "lab_check": "No energy or level of this defect in an amorphous film was compared with a measurement, so those and their trends with composition are unchecked. We found no sound measured energy of a peroxide of In, Ga or Zn. In crystals, the enthalpies of making Li₂O₂, SrO₂ and BaO₂ from their metals' oxides and O₂ were compared with measured ones, at 298 K and with r²SCAN's harmonic modes. HSE06's were too high by 0.29 eV for each added O (a root mean square; 49% of their size), which misses our bar of 0.2 eV, DD-PBE0's by 49%, HISS's by 41% and r²SCAN's by 27%. HSE06's changes between metals were off by 17% of the measured changes, within our bar of 50%. HSE06's gap of amorphous InGaZnO₄ is 21% under measured ones, and DD-PBE0's and HISS's are 8 to 9% over.", "cell": {"atoms": "In42 Ga14 Zn14 O98", "side_Å": 13.01, "film's_density_g/cm³": 6.27}, "site": "cell 1, site 95, an O that was chosen at random, apart from its cell's others", "cell's_gap_eV": {"r²SCAN": 1.2, "HSE06": 2.21, "DD-PBE0": 3.0, "HISS": 3.12, "HSE06, relaxed": 2.32}, "calculated_static_permittivity_in_the_correction": 13.9, "charges": [{"charge": "0", "starting_structures": "48", "it_is": "a peroxide ion", "bonds": ["O–O at 1.487 Å"], "its_anions": [{"atom": "O", "its_metals_(and_how_many_O_each_has)": "Zn at 1.96 Å (5 O), In at 2.22 Å (7 O), In at 2.26 Å (5 O)", "Bader_charge_e": -0.73}, {"atom": "O", "its_metals_(and_how_many_O_each_has)": "Ga at 2.03 Å (6 O), Zn at 2.05 Å (5 O), In at 2.59 Å (7 O)", "Bader_charge_e": -0.71}], "from_the_chosen_site_Å": 3.82, "film's_change": {"furthest_move": "O by 0.81 Å", "move_over_0.5_Å": "1 O", "bonds_broken": "1 Ga–O", "bonds_made": "1 In–O"}, "atoms_within_3.5_Å_xyz": "O -0.72 0.15 0.08; O 0.72 -0.15 -0.08; In -1.02 -0.97 -1.81; Zn -0.89 2.07 0.43; Ga 2.28 1.14 0.10; Zn 1.64 -1.98 -0.27; In -1.75 -1.00 1.74; O 0.10 -0.94 2.73; O 1.09 2.71 0.26; O 0.07 -2.67 -1.23; O -2.44 -1.84 -0.22; O 3.08 -0.64 -0.05; O -0.94 2.49 -1.73; O 0.64 -0.27 -3.20; O 2.38 0.98 2.03; Zn 0.82 0.95 3.08; O 2.32 1.63 -1.90; O -0.41 2.32 2.48", "its_own_atoms'_wavenumbers_cm⁻¹": [851, 522, 444, 358, 287, 188], "formation_energy_eV": {"r²SCAN": 0.82, "HSE06": 0.97, "DD-PBE0": 0.95, "HISS": 0.8, "HSE06, relaxed": 0.96}, "to_add_for_a_free_energy_eV": {"against": "0.2 bar of O₂"}}, {"charge": "−1", "starting_structures": "9, of which 6 trapped their charge on other atoms", "its_anions": [{"atom": "O", "its_metals_(and_how_many_O_each_has)": "In at 2.05 Å (5 O), In at 2.11 Å (6 O), In at 2.16 Å (6 O)", "Bader_charge_e": -1.27}], "atoms_with_at_least_0.1_of_the_hole's_spin": [{"atom": "O", "its_metals_(and_how_many_O_each_has)": "Zn at 1.93 Å (4 O), In at 2.19 Å (6 O), In at 2.34 Å (6 O)", "Bader_charge_e": -0.87, "spin": 0.69, "is_the_defect's_own_atom": false}, {"atom": "O", "its_metals_(and_how_many_O_each_has)": "Zn at 1.92 Å (4 O), In at 2.08 Å (6 O), In at 2.13 Å (5 O)", "Bader_charge_e": -1.22, "spin": 0.11, "from_the_first_Å": 2.87, "is_the_defect's_own_atom": false}], "from_the_chosen_site_Å": 6.81, "film's_change": {"furthest_move": "O by 1.58 Å", "move_over_0.5_Å": "2 O and 1 Zn", "bonds_broken": "2 In–O and 1 Zn–O", "bonds_made": "2 In–O and 1 Zn–O"}, "atoms_within_3.5_Å_xyz": "O 0.00 0.00 0.00; In -1.30 -0.74 -1.41; In -0.82 1.81 0.70; In -0.05 -0.86 1.98; O 0.46 1.19 2.56; O -2.03 0.63 2.00; O 2.71 0.30 -1.20; O -1.64 -2.12 1.32; O 1.82 -1.80 1.73; O 1.17 2.87 0.33; O -0.94 2.75 -1.16; O -0.46 0.25 -3.12; Ga 2.28 2.17 -0.92; O -3.21 -0.37 -0.70; O -0.98 -2.72 -1.72; In 3.16 -1.33 0.25; In 1.66 0.13 -3.04", "formation_energy_eV": {"r²SCAN": 0.25, "HSE06": 0.44, "DD-PBE0": 0.07, "HISS": -0.25, "HSE06, relaxed": 0.39}, "of_which_the_images'_correction_in_r²SCAN_eV": 0.08, "the_hole_as_it_relaxed_in_HSE06_directly,_with_that_method's_lengths_and_spins": {"its_anions": [{"atom": "O", "its_metals_(and_how_many_O_each_has)": "In at 2.05 Å (5 O), In at 2.18 Å (6 O), In at 2.19 Å (5 O)", "spin": 0.38}], "atoms_with_at_least_0.1_of_the_hole's_spin": [{"atom": "O", "its_metals_(and_how_many_O_each_has)": "Zn at 2.04 Å (5 O), In at 2.21 Å (5 O), In at 2.32 Å (6 O)", "spin": 0.54, "is_the_defect's_own_atom": false}, {"atom": "O", "its_metals_(and_how_many_O_each_has)": "In at 2.05 Å (5 O), In at 2.18 Å (6 O), In at 2.19 Å (5 O)", "spin": 0.38, "from_the_first_Å": 2.41, "is_the_defect's_own_atom": true}], "from_the_chosen_site_Å": 6.94, "from_the_other_charges'_forms_Å": {"0": 6.0, "−2": 0.3}, "film's_change": {"furthest_move": "O by 1.39 Å", "move_over_0.5_Å": "1 O, 1 Zn and 1 In", "bonds_broken": "2 In–O and 1 Zn–O", "bonds_made": "1 In–O and 1 Zn–O"}, "formation_energy_eV": {"HSE06, relaxed": 0.72}}}, {"charge": "−2", "starting_structures": "39", "it_is": "an oxide ion", "its_anions": [{"atom": "O", "its_metals_(and_how_many_O_each_has)": "In at 2.03 Å (5 O), In at 2.13 Å (6 O), In at 2.20 Å (6 O)", "Bader_charge_e": -1.28}], "from_the_chosen_site_Å": 6.88, "film's_change": {"furthest_move": "O by 1.50 Å", "move_over_0.5_Å": "2 O and 1 Zn", "bonds_broken": "2 In–O and 1 Zn–O", "bonds_made": "2 In–O and 1 Zn–O"}, "atoms_within_3.5_Å_xyz": "O 0.00 0.00 0.00; In -1.36 -0.65 -1.36; In -0.70 1.83 0.86; In -0.03 -0.80 2.05; O 0.56 1.12 2.49; O 2.70 0.38 -1.15; O -1.66 -2.05 1.41; O -2.13 0.73 1.99; O -0.97 2.73 -1.05; O 1.78 -1.84 1.74; O -0.51 0.30 -3.09; O 1.18 3.01 0.34; O -1.03 -2.65 -1.69; Ga 2.27 2.26 -0.89; In 3.10 -1.25 0.30; O -3.28 -0.36 -0.67; In 1.61 0.20 -2.98", "its_own_atoms'_wavenumbers_cm⁻¹": [587, 396, 332], "highest_filled_Kohn–Sham_level,_where_it's_over_the_valence_edge_and_lies_at_the_defect,_from_the_conduction_edge_eV": {"r²SCAN": -0.71}, "formation_energy_eV": {"r²SCAN": -0.56, "HSE06": -0.73, "DD-PBE0": -1.44, "HISS": -1.84, "HSE06, relaxed": -0.81}, "of_which_the_images'_correction_in_r²SCAN_eV": 0.37, "to_add_for_a_free_energy_eV": {"against": "0.2 bar of O₂", "100 °C": 0.39}}], "between_the_charges'_forms_in_r²SCAN_Å": {"0 and −1": 5.8, "0 and −2": 5.9, "−1 and −2": 0.1}, "levels_from_the_conduction_edge_eV": {"(0/−2)": {"r²SCAN": -0.69, "HSE06": -0.85, "DD-PBE0": -1.2, "HISS": -1.32, "HSE06, relaxed": -0.88}, "(0/−1)": {"r²SCAN": -0.56, "HSE06": -0.54, "DD-PBE0": -0.89, "HISS": -1.04, "HSE06, relaxed": -0.57}, "(−1/−2)": {"r²SCAN": -0.81, "HSE06": -1.17, "DD-PBE0": -1.51, "HISS": -1.6, "HSE06, relaxed": -1.19}}, "those_levels_over_the_valence_edge_eV": {"(0/−2)": {"r²SCAN": 0.51, "HSE06": 1.36, "DD-PBE0": 1.8, "HISS": 1.8, "HSE06, relaxed": 1.43}, "(0/−1)": {"r²SCAN": 0.63, "HSE06": 1.68, "DD-PBE0": 2.11, "HISS": 2.07, "HSE06, relaxed": 1.75}, "(−1/−2)": {"r²SCAN": 0.38, "HSE06": 1.05, "DD-PBE0": 1.49, "HISS": 1.52, "HSE06, relaxed": 1.12}}, "correlation_energy_U,_the_second_electron's_level_less_the_first's_eV": {"r²SCAN": -0.25, "HSE06": -0.63, "DD-PBE0": -0.62, "HISS": -0.56, "HSE06, relaxed": -0.62}, "stablest_of_these_charges_at_the_conduction_edge,_before_any_hop": {"r²SCAN": "−2", "HSE06": "−2", "DD-PBE0": "−2", "HISS": "−2", "HSE06, relaxed": "−2"}, "those_methods_agree_on_it": true, "notes": ["At charge −1, r²SCAN's search also reached a form that is 0.15 eV lower, but isn't counted, as it traps its charge on other atoms."], "note_on_the_runs": "A run of rough relaxations has up to four, with the time of all and the steps of the longest.", "run_times": ["rough r²SCAN relaxations of a search, in our DFT code, 36 runs (168 to 169 atoms): 147 to 2,809 s each on 4 vCPUs (AMD EPYC, Intel Xeon).", "relaxations with a learned potential, and not DFT, 2 runs (169 atoms): 5 to 7 s each on one shared H100.", "r²SCAN relaxation and single point, in our DFT code, 3 runs (169 atoms): 192 to 491 s each on 8 vCPUs (AMD EPYC, Intel Xeon).", "single points in HSE06, DD-PBE0, HISS, with the search for lower states, in our DFT code, 3 runs (169 atoms): 52 to 103 s each on one H100.", "HSE06 relaxation and single point, in our DFT code, 4 runs (169 atoms): 23 to 85 s each on one H100.", "r²SCAN force constants by finite differences, in our DFT code, 3 runs (168 to 169 atoms): 251 to 632 s each on 8 vCPUs (AMD EPYC, Intel Xeon).", "the molecule O₂ in each method, in our DFT code (2 atoms): 46 s on one H200.", "rough r²SCAN relaxations of a search, in our DFT code (168 atoms): 60 s on 8 vCPUs (AMD EPYC).", "r²SCAN relaxation and single point, in our DFT code (168 atoms): 18 s on one H200.", "single points in HSE06, DD-PBE0, HISS, with the search for lower states, in our DFT code (168 atoms): 39 s on one H200.", "HSE06 relaxation and single point, in our DFT code (168 atoms): 21 s on one H200.", "single points in r²SCAN, HSE06, DD-PBE0, HISS, with the search for lower states, in our DFT code (168 atoms): 128 s on one H200.", "single points in HSE06, with the search for lower states, in our DFT code (168 atoms): 41 s on one H200."]}